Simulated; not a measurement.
{"formula": "Ba2PdPt4Ge3", "space_group": "P-4m2", "property": "plasma frequency and Fermi velocity", "method": {"name": "r²SCAN", "program": "The DFT code and BoltzTraP2 26.3.1", "known_error": "In our tests on 28 metals, its plasma frequencies missed the measured ones by 13% in the median and were mostly too high, most of all in the magnets Fe and FeSn, at 1.7 and 2.6 times the measured."}, "notes": ["BoltzTraP2 interpolated the bands from 252 irreducible k-points. The sums over the Fermi surface are at 300 K, without spin–orbit coupling. The plasma frequency is Drude's, unscreened. All electrons are taken to have one mean free path λ, which isn't calculated. Correlations that make electrons heavier are left out."], "structure": {"cell": {"a": 4.493, "c": 10.341}, "sites": [["Ba", "2g", 0, 0.5, 0.243], ["Pd", "1a", 0, 0, 0], ["Pt", "1c", 0.5, 0.5, 0.5], ["Pt", "1d", 0, 0, 0.5], ["Pt", "2g", 0, 0.5, 0.8604], ["Ge", "1b", 0.5, 0.5, 0], ["Ge", "2g", 0, 0.5, 0.618]], "relaxed_in": "r²SCAN", "starting_structure": "a calculated one from the Alexandria database"}, "values": {"plasma_frequency_eV": 3.94, "rms_fermi_velocity_1e5_m_per_s": 4.91, "resistivity_times_mean_free_path_1e-16_ohm_m2": 16.2, "lowest_plasma_frequency_eV": 2.26, "highest_plasma_frequency_eV": 4.55, "resistivity_times_mean_free_path_along_best_axis_1e-16_ohm_m2": 12.4, "resistivity_times_mean_free_path_along_worst_axis_1e-16_ohm_m2": 40.7}, "ground_state": {"method": "r²SCAN", "program": "dft", "energy_above_hull_meV_per_atom": 91, "magnetic_order": "none"}, "notes_on_the_results": {"notes": ["The plasma frequency is 4.55 eV in the ab plane and 2.26 along c, with a root mean square of 3.94. On their own k-mesh, these sums have 0.51 states per eV and atom at the Fermi level.", "The resistivity times λ is 12.4 × 10⁻¹⁶ Ω m² in the ab plane and 40.7 along c, with a harmonic mean of 16.2."]}, "run_times": {"this_property": ["r²SCAN single point with band energies (10 atoms, 216 k-points, bands at 50 k-points): 30 s on 4 vCPUs (AMD EPYC).", "r²SCAN single point with band energies, 4 runs (10 atoms, 216 k-points): from 18 s (bands at 105 k-points) to 37 s (bands at 320 k-points) on 16 vCPUs (AMD EPYC), summing to 2.0 min.", "BoltzTraP2, band interpolation and Boltzmann transport, 3 runs (10 atoms, 8 bands): from 4 s (50 irreducible k-points) to 5 s (252 irreducible k-points) on 4 vCPUs, summing to 13 s.", "Together these used 36 vCPU-minutes."]}}